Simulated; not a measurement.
{"formula": "Sc9Hf2Zr", "space_group": "P4/mmm", "property": "Bader charges", "method": {"name": "r²SCAN, with Bader's analysis of the density", "program": "our DFT code", "known_error": "In our tests on over 100 crystals, our DFT code's and VASP's mean charges of an element differed by 0.01 e in the median, and by about 0.3 e at most, in perchlorates, where our DFT code's match a calculation with all the electrons."}, "notes": ["Sites are numbered by element in the order of the structure's list, and are given only where an element's atoms differ by 0.05 e or more.", "A Bader charge is not an oxidation state: in a salt it's usually smaller, and in an alloy it also counts how the atoms share the space.", "Our own script averages the atoms' charges, and gives any maximum of the density on a bond between two like atoms of a non-metal or metalloid to those atoms.", "The values leave out spin–orbit coupling.", "The remaining notes are on the crystal's structure and ground state.", "r²SCAN can give a metal moments that are too large, or that the real one lacks, and can choose the wrong order."], "caution": "Some of these results are doubtful; see the notes after them.", "values": {"mean_charges_e": null}, "structure": {"cell": {"a": 4.683, "c": 13.19}, "sites": [["Sc", "1a", 0, 0, 0], ["Sc", "2e", 0, 0.5, 0.5], ["Sc", "2g", 0, 0, 0.3334], ["Sc", "4i", 0, 0.5, 0.1682], ["Hf", "2h", 0.5, 0.5, 0.3336], ["Zr", "1c", 0.5, 0.5, 0]], "relaxed_in": "r²SCAN", "starting_structure": "a calculated one from the Alexandria database"}, "ground_state": {"method": "r²SCAN", "program": "our DFT code", "energy_above_hull_meV_per_atom": 113, "magnetic_order": "ferrimagnetic", "kind_of_order_is_decided_in_this_method": false}, "notes_on_the_results": {"notes": ["A run for this analysis departs from the ground state's: a moment differs by 0.32 μB. So one of the two isn't converged, or they are in different states. For that reason its figures, which follow, don't count as the crystal's values.", "Bader charges, in e, as each element's mean: Sc +0.86, Hf −2.68 and Zr −2.33.", "Where an element's atoms differ, their charges by site are: Sc1 +0.83, Sc2 +0.89, Sc3 +0.81 to +0.90 and Sc4 +0.85.", "The atoms' regions have mean volumes, in Å³, of: Sc 16.9, Hf 46.4 and Zr 44.3.", "The remaining notes are on the crystal's structure and ground state.", "In its magnetic order, a distortion shifts atoms by up to 0.02 Å, which is averaged out in the structure that is given."]}, "run_times": {"this_property": ["Our DFT code, r²SCAN single point with Bader charges, 2 runs (12 atoms, 324 k-points, spin-polarised): 3.9 to 7.0 min each on 16 vCPUs."]}}